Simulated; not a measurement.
{"formula": "Y3RuPt2", "space_group": "Cmmm", "property": "optical response and colour of a metal", "method": {"name": "r²SCAN", "program": "dft", "known_error": "In our tests on 21 metals, its reflectance near 633 nm missed the measured one by 4 percentage points in the median, but by 19 to 28 in copper, TiN and AuAl₂, and in an earlier test by 38 in VN."}, "notes": ["The spectrum is that of independent particles, without local fields or spin–orbit coupling. The free electrons' damping isn't calculated, but taken as 0.1 eV. The transitions between bands are smeared by 0.1 eV, and their lifetimes, which would smooth peaks and dips, are left out.", "A reflectance is a flat surface's at normal incidence, and the colour is that of its mirror reflection in daylight. They and ε are means over polarisations. The film is free-standing and has that mean ε, and the sunlight is AM1.5G. The sphere is far smaller than the wavelength, and a value for a range is a mean over photon energy.", "The lowest plasmon is taken as the first energy at which ε₁ rises through zero with an ε₂ under 2, or under 5 if that zero is sharp. The strongest peak of energy loss can lie far higher. Over 8 eV ε₁ often grazes zero, so the plasmon can be many eV wide, and another zero could have counted. Its energy hasn't been tested against measurement."], "values": {"unscreened_plasma_energy_of_free_electrons_eV": 4.58, "least_unscreened_plasma_energy_over_polarisations_eV": 4.08, "polarisation_of_plasmon_and_onset": "along c", "lowest_plasmon_eV": 10.91, "interband_onset_eV": null, "reflectance_percent": {"450 nm": 42, "550 nm": 51, "633 nm": 56, "650 nm": 58}, "permittivity_at_633_nm": {"ε1": -5.2, "ε2": 13}, "interband_ε2": {"0.5 eV": 74, "0.75 eV": 50, "1 eV": 31, "1.25 eV": 26, "1.5 eV": 21, "2 eV": 12, "3 eV": 8.3, "5 eV": 9.5}, "plasmonic_quality_−ε1/ε2_at_633_nm": 0.41, "colour_CIELAB": {"L*": 77, "a*": 1, "b*": 9, "C*": 9}, "sunlight_absorbed_by_an_opaque_piece_percent": 38, "daylight_through_a_10_nm_film_percent": 36, "width_of_hyperbolic_range_eV": 0.0, "absorption_of_a_small_sphere_in_water_um2_per_um3": {"400 to 700 nm": 24, "700 to 1350 nm": 5.3}, "mean_interband_ε2_from_800_to_2500_nm": 38}, "structure": {"cell": {"a": 4.863, "b": 14.572, "c": 6.959}, "sites": [["Y", "4k", 0, 0, 0.2479], ["Y", "8n", 0, 0.3317, 0.2458], ["Ru", "4i", 0, 0.1671, 0], ["Pt", "2b", 0.5, 0, 0], ["Pt", "2c", 0.5, 0, 0.5], ["Pt", "4j", 0, 0.1655, 0.5]], "relaxed_in": "r²SCAN", "starting_structure": "a calculated one from the Alexandria database"}, "ground_state": {"method": "r²SCAN", "program": "dft", "energy_above_hull_meV_per_atom": 37, "magnetic_order": "none"}, "notes_on_the_results": {"notes": ["The free electrons' plasma energy is 4.58 eV (4.3 along a, 4.1 along b and 5.3 along c). The plasmon is given for light polarised along c, where the crystal conducts best. That polarisation's ε₁ first rises through zero at 2.83 eV, but with an ε₂ of 7.9 that is too damped to count as a plasmon. The lowest zero that is sharp, or has little loss, is the plasmon at 10.91 eV.", "Up to 8 eV, the mean ε₂ of the transitions between bands has a local peak of 10 at 4.4 eV. For light polarised along c, the ε₂ of the transitions between bands is already over 1 at 0.3 eV, the lowest energy that is looked at, so no onset is given. A clear window, in which it stays under 1 just above the plasmon, is looked for only where the plasmon lies under 5 eV.", "At 633 nm, depending on the polarisation, it reflects 57% along a, 58% along b and 53% along c, a contrast of 4 points by the unrounded values.", "Between 0.5 and 5 eV, a small sphere of it in water absorbs with its most prominent peak at 3.16 eV, where its cross-section for each volume is 34 μm² per μm³ and ε is 0.04 + 7.6i for the polarisation that absorbs most. By 5 eV that cross-section has risen further, to 47. The sphere's plasmon needs ε₁ near −3.5 and a small ε₂.", "From 2.84 eV to 3.15 eV, ε₁ is negative for one polarisation and positive for another, and that is the widest of several such stretches. But to count as hyperbolic it has to be larger in size than ε₂ in both, and no such range is 0.05 eV wide. Within that stretch it comes nearest at 3.04 eV, where ε is −0.32 + 8.6i along a, −0.70 + 8.6i along b and 1.3 + 7.5i along c."]}, "run_times": {"this_property": ["r²SCAN single point with independent-particle optics (12 atoms, 270 k-points, 135-point k-mesh for the optics, 219 bands, k·p interpolation between the k-points): 4.9 min on 4 vCPUs (Intel Xeon)."]}}